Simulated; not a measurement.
{"formula": "SrPd3As2", "space_group": "C2/m", "property": "orbital make-up of the electronic states", "method": {"name": "r²SCAN, with Löwdin's projections of the states", "program": "our DFT code", "known_error": "In our tests on 61 crystals, our DFT code and VASP agreed within 0.05 eV on a centre and 1 point on a share nine times in ten, but another choice of orbitals often changes a share by 10 to 60% of itself, and typically moves a centre by 0.1 eV, or by 0.3 for an early metal's d and 0.7 for a metal's p."}, "notes": ["Our DFT code projects the states on free atoms' orbitals, made orthogonal by Löwdin's method, and our own script averages over energy, so counts and shares are approximate.", "A shell's centre is the mean energy of the middle 80% of its filled states, over all its element's atoms, and its marks are the means around their 10% and 90% points. Its count includes its share of the bonds, so a formally empty shell has one too.", "Energies are from the Fermi level, and states are counted down to −12 eV, or −17 for As 4s and As 4p. A shell may have gaps between its marks, so its centre is a mean and needn't be a level. Weight in a distant band can pull a mark far out, and the centre too.", "Densities of states are of both spins, and are converged to about 5%, except beside narrow peaks and in dips. Those at the Fermi level are averaged over about 0.1 eV, so beside a steep edge they take in its tail.", "The rest of the states lies in shells that aren't named, such as most elements' outer s, or in no orbital, as between the atoms. Most metals' empty p shells aren't projected on, so their neighbours' counts and shares take in part of that weight.", "The empty d shell of Sr is projected on for the shares, and not for the counts.", "The d shell of Sr is wide enough to take in part of the neighbours' states, so its weight at the Fermi level can be too high."], "values": {"filled_shells": {"Pd 4d": {"electrons_per_atom": 9.3, "centre_eV": -3.18, "lower_mark_eV": -5.1, "upper_mark_eV": -1.5}, "As 4s": {"electrons_per_atom": 1.7, "centre_eV": -11.54, "lower_mark_eV": -12.6, "upper_mark_eV": -5.7}, "As 4p": {"electrons_per_atom": 3.8, "centre_eV": -3.75, "lower_mark_eV": -6.0, "upper_mark_eV": -0.7}}, "states_at_the_fermi_level_per_eV_per_atom": 0.44, "mean_states_per_eV_per_atom_in_ranges_from_the_fermi_level": {"−1.5 to 0 eV": 0.52, "−0.3 to 0 eV": 0.44, "0 to 0.3 eV": 0.42, "0 to 1.5 eV": 0.33}, "shares_at_the_fermi_level_percent": {"Pd 4d": 41, "As 4p": 40, "Sr 4d": 9, "As 4s": 3, "the rest": 8}, "states_at_the_fermi_level_per_eV_per_atom_of_its_element": {"Sr 4d": 0.24, "Pd 4d": 0.36, "As 4s": 0.034, "As 4p": 0.52}}, "structure": {"cell": {"a": 17.054, "b": 4.116, "c": 10.192, "beta": 108.65}, "sites": [["Sr", "2a", 0, 0, 0], ["Sr", "4i", 0.1516, 0, 0.6965], ["Pd", "2d", 0, 0.5, 0.5], ["Pd", "4i", 0.0504, 0, 0.3259], ["Pd", "4i", 0.2244, 0, 0.3931], ["Pd", "4i", 0.3189, 0, 0.0342], ["Pd", "4i", 0.3664, 0, 0.7941], ["As", "4i", 0.2016, 0, 0.132], ["As", "4i", 0.3654, 0, 0.551], ["As", "4i", 0.4639, 0, 0.2253]], "relaxed_in": "r²SCAN", "starting_structure": "a calculated one from the Alexandria database"}, "ground_state": {"method": "r²SCAN", "program": "our DFT code", "energy_above_hull_meV_per_atom": 0, "magnetic_order": "none"}, "notes_on_the_results": {"notes": ["Within 1.5 eV of the Fermi level the density of states, per eV and atom and averaged over about 0.1 eV, is highest (0.63) at −1.25 eV. Within 1.5 eV of the Fermi level it is lowest (0.25) at +1.00 eV."]}, "run_times": {"this_property": ["Our DFT code, r²SCAN single point with density of states, 2 runs (18 atoms, 324 k-points, 2,023-point k-mesh for the density of states): 4.7 to 6.9 min each on 16 vCPUs (Intel Xeon).", "Of these, the runs added for the analysis of the shells (methods run: r²SCAN) used 76 vCPU-minutes.", "Of these, the runs added for the analysis of the Fermi level (methods run: r²SCAN) used 1.8 vCPU-hours.", "A calculation may also rest on runs that weren't added for it."]}}